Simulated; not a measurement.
{"formula": "Na2IrO3", "space_group": "C2/m", "property": "relaxed structure and ground state", "method": {"name": "optB88-vdW", "program": "VASP 6.6.1", "in_general": "The crystal is relaxed with density functional theory in VASP, a plane-wave PAW code, using optB88-vdW, a nonlocal van der Waals functional, with spin. DFT starts from a learned potential's guess (PET-MAD or PET-OMat) where that lies near the starting structure, and from the starting structure too where the guess goes far. A few collinear magnetic orders are tried wherever a moment survives, and the relaxation keeps the starting symmetry unless such an order lowers it. All this is at 0 K, for perfectly ordered crystals, without zero-point energy, spin–orbit coupling or a Hubbard U. VASP gives the energies, forces and stresses, and our own optimiser moves the atoms and the cell, with the stress corrected for the finite cutoff.", "caveats": ["The ground state's runs didn't search the filling of the open d or f shell, so a state of lower energy, perhaps with a gap, may have been missed."]}, "caution": "Some of these results are doubtful; see the notes after them.", "values": {"volume_Å3_per_atom": 11.45, "density_g_per_cm3": 6.92, "formation_energy_eV_per_atom": -1.429, "band_gap_eV": 0.0, "magnetic_order": "ferromagnetic", "net_spin_moment_μB_per_formula_unit": 1.0, "largest_atomic_spin_moment_μB": 0.46}, "structure": {"cell": {"a": 5.508, "b": 9.505, "c": 5.572, "beta": 109.58}, "sites": [["Na", "2a", 0, 0, 0], ["Na", "2d", 0, 0.5, 0.5], ["Na", "4g", 0, 0.3406, 0], ["Ir", "4h", 0, 0.1669, 0.5], ["O", "4i", 0.2056, 0, 0.7095], ["O", "8j", 0.2462, 0.1839, 0.2933]], "relaxed_in": "optB88-vdW", "starting_structure": "a calculated one from the Materials Project", "before_relaxation": {"space_group": "C2/m", "cell": {"a": 5.477, "b": 9.47, "c": 5.533, "beta": 109.67}, "sites": [["Na", "2a", 0, 0, 0], ["Na", "2d", 0, 0.5, 0.5], ["Na", "4g", 0, 0.3405, 0], ["Ir", "4h", 0, 0.1669, 0.5], ["O", "4i", 0.204, 0, 0.709], ["O", "8j", 0.2453, 0.1843, 0.2928]]}}, "notes_on_the_results": {"notes": ["Relaxed Na₂IrO₃: space group C2/m, 12 atoms in the primitive cell, 11.45 Å³ per atom, 6.92 g/cm³", "Neighbours: Na1 has 6 O (2 at 2.27 and 4 at 2.47 Å) [NaO₆ octahedron, angles 80 to 100°]. Na2 has 6 O at 2.29 Å [NaO₆ octahedron, angles 81 to 99°]. Na3 has 6 O (2 at 2.29, 2 at 2.41 and 2 at 2.49 Å) [NaO₆ octahedron, angles 78 to 102°]. Ir has 6 O (2 at 2.05, 2 at 2.06 and 2 at 2.07 Å) [IrO₆ octahedron, angles 79 to 95°]. O1 has 2 Ir at 2.07 Å and 4 Na (1 at 2.27, 1 at 2.29 and 2 at 2.41 Å). O2 has 2 Ir at 2.05 and 2.06 Å (101° apart) and 4 Na (2 at 2.29, 1 at 2.47 and 1 at 2.49 Å). The shortest Na–Na distance is 3.03 Å, Na–Ir 3.17 Å and Ir–Ir 3.17 Å.", "Formation energy: −1.429 eV per atom, from bcc Na (space group Im-3m), fcc Ir (space group Fm-3m) and O₂ molecules.", "Magnetism: undecided, since the lowest states are too close to rank with confidence. One has opposed spins and no net moment, and the results here are for another, which is ferromagnetic, with a net moment of 1.00 μB per formula unit (μ₀M = 0.170 T). The moments within atomic spheres, whose radii are about 0.4 of each atom's shortest bond and so grow with it, are Ir 0.46, O1 0.10, O2 0.12 μB.", "This is the lowest state found from 14 collinear starts. On the structure relaxed from parallel spins, rougher runs with fewer k-points give the states these energies in meV per Ir, by the share of Ir–Ir pairs that are opposed: parallel, 0; none at 3.17 Å and all at 5.55 Å, +2.7; 1/3 at 3.17 Å and none at 5.55 Å, +26; 1/3 at 3.17 Å and all at 5.55 Å, +26. With the full k-points, and relaxed only where that promised a gain, the best other state lies 0.8 meV per Ir higher. The list leaves out further states, from +26 up.", "Band gap (optB88-vdW): none, so it is a metal. The density of states at the Fermi level, averaged over about 0.1 eV, is 0.62 per eV per atom. Its spin polarisation is 98%, in favour of the minority spin. It is a half-metal: the majority spin has a gap of 1.83 eV, with the Fermi level 0.10 eV above the gap's lower edge."]}, "run_times": {"this_calculation": ["VASP, optB88-vdW single point, 10 runs (12 atoms): from 58 s (32 k-points, spin-polarised, light settings) to 6.9 min (8×8×8 k-mesh, spin-polarised) on 16 vCPUs, summing to 24 min.", "VASP, optB88-vdW single point, 13 runs (spin-polarised): from 84 s (24 atoms, 54 k-points, light settings) to 86 min (48 atoms, 128 k-points) on 32 vCPUs, summing to 2.4 h.", "The learned potential PET-OMat, finite-difference Hessian to precondition DFT's relaxation, 2 runs: 11 s (12 atoms) and 20 s (48 atoms) on 4 vCPUs (AMD EPYC).", "VASP, optB88-vdW relaxation (12 atoms, 160 k-points, spin-polarised, 4 steps): 9.2 min on 16 vCPUs (AMD EPYC).", "VASP, optB88-vdW relaxation (48 atoms, 40 k-points, spin-polarised, 5 steps): 64 min on 32 vCPUs (AMD EPYC).", "VASP, optB88-vdW single point with band energies (12 atoms, 8×8×8 k-mesh, bands at 248 k-points, spin-polarised): 8.2 min on 16 vCPUs (Intel Xeon).", "Together these used 121 vCPU-hours."]}}